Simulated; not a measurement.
{"formula": "YAu2Ga2", "space_group": "P4/nmm", "property": "orbital make-up of the electronic states", "method": {"name": "r²SCAN, with Löwdin's projections of the states", "program": "our DFT code", "known_error": "In our tests on 61 crystals, our DFT code and VASP agreed within 0.05 eV on a centre and 1 point on a share nine times in ten, but another choice of orbitals often changes a share by 10 to 60% of itself, and typically moves a centre by 0.1 eV, or by 0.3 for an early metal's d and 0.7 for a metal's p."}, "notes": ["Our DFT code projects the states on free atoms' orbitals, made orthogonal by Löwdin's method, and our own script averages over energy, so counts and shares are approximate.", "A shell's centre is the mean energy of the middle 80% of its filled states, over all its element's atoms, and its marks are the means around their 10% and 90% points. Its count includes its share of the bonds, so a formally empty shell has one too.", "Energies are from the Fermi level, and states are counted down to −12 eV, or −17 for Y 4d, Ga 4s and Ga 4p. A shell may have gaps between its marks, so its centre is a mean and needn't be a level. Weight in a distant band can pull a mark far out, and the centre too.", "Densities of states are of both spins, and are converged to about 5%, except beside narrow peaks and in dips. Those at the Fermi level are averaged over about 0.1 eV, so beside a steep edge they take in its tail.", "The rest of the states lies in shells that aren't named, such as most elements' outer s, or in no orbital, as between the atoms. Most metals' empty p shells aren't projected on, so their neighbours' counts and shares take in part of that weight.", "The d shell of Y is wide enough to take in part of the neighbours' states, so its weight in the filled states and at the Fermi level can be too high.", "These states are calculated without spin–orbit coupling, which would split Au 5d."], "structure": {"origin_choice": 2, "cell": {"a": 4.285, "c": 10.658}, "sites": [["Y", "2c", 0.25, 0.25, 0.2468], ["Au", "2a", 0.75, 0.25, 0], ["Au", "2c", 0.25, 0.25, 0.6349], ["Ga", "2b", 0.75, 0.25, 0.5], ["Ga", "2c", 0.25, 0.25, 0.8654]], "relaxed_in": "r²SCAN", "starting_structure": "a calculated one from the Open Quantum Materials Database"}, "values": {"filled_shells": {"Y 4d": {"electrons_per_atom": 2.0, "centre_eV": -2.4, "lower_mark_eV": -7.1, "upper_mark_eV": -0.2}, "Au 5d": {"electrons_per_atom": 9.5, "centre_eV": -5.37, "lower_mark_eV": -6.6, "upper_mark_eV": -3.8}, "Ga 4s": {"electrons_per_atom": 1.2, "centre_eV": -6.93, "lower_mark_eV": -9.7, "upper_mark_eV": -1.9}, "Ga 4p": {"electrons_per_atom": 2.5, "centre_eV": -3.43, "lower_mark_eV": -7.3, "upper_mark_eV": -0.5}}, "states_at_the_fermi_level_per_eV_per_atom": 0.41, "mean_states_per_eV_per_atom_in_ranges_from_the_fermi_level": {"−1.5 to 0 eV": 0.46, "−0.3 to 0 eV": 0.44, "0 to 0.3 eV": 0.37, "0 to 1.5 eV": 0.33}, "shares_at_the_fermi_level_percent": {"Y 4d": 39, "Ga 4p": 37, "Au 5d": 11, "Ga 4s": 4, "the rest": 9}, "states_at_the_fermi_level_per_eV_per_atom_of_its_element": {"Y 4d": 0.79, "Au 5d": 0.11, "Ga 4s": 0.046, "Ga 4p": 0.38}}, "ground_state": {"method": "r²SCAN", "program": "our DFT code", "energy_above_hull_meV_per_atom": 0, "magnetic_order": "none"}, "notes_on_the_results": {"notes": ["Within 1.5 eV of the Fermi level the density of states, per eV and atom and averaged over about 0.1 eV, is highest (0.53) at −0.95 eV. Within 1.5 eV of the Fermi level it is lowest (0.28) at +1.40 eV."]}, "run_times": {"this_property": ["Our DFT code, r²SCAN single point with density of states (10 atoms, 256 k-points, 1,575-point k-mesh for the density of states): 16 s on 16 vCPUs (AMD EPYC)."]}}